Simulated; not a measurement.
{"fragment": "AlH2(N(CH3)3)", "formula": "AlC3H11N", "face": "η₂-CuAl(001)", "about": "Part of a network of reactions for the thermal atomic layer deposition of CuAl on itself. The slab was cut from the crystal at rev-vdW-DF2's lattice (a = 12.064, b = 4.085, c = 6.914 Å), and is 11.3 Å thick, with its lowest 70% of atoms held and Al and Cu outermost. That cell is monoclinic, with β = 124.9°. In rev-vdW-DF2 it had the lowest surface energy of 43 endings of 6 low-index faces that aren't polar, each in its smallest cell, at chemical potentials midway between those of the film's equilibria with its two neighbouring solids. In rev-vdW-DF2's tests of this slab with Cl, CO and an adatom, a finer k-mesh than the energies' moved an energy of adsorption by up to 0.02 eV (1.6%), a wider cell (where the site was the same) by 0.01 eV (1.1%), and more held layers by 0.05 eV (3.6%), where the percentages are of those energies' mean size. The film is taken to be this form of the crystal, though it may grow in another, or be amorphous.", "method": "Plane-wave PAW DFT. rev-vdW-DF2 made the structures and vibrations, from starts that learned potentials proposed, and r²SCAN+rVV10, optB88-vdW and RPBE are single points on those structures. optB88-vdW is close kin to rev-vdW-DF2, so their agreement shows little, and RPBE has no dispersion, so it binds large fragments too weakly. A star marks what is adsorbed. Each fragment is alone in its cell on a clean face, where a film that grows is crowded and rough. Energies are electronic, with no zero-point energy unless they say so. The slab is Al60Cu55, with its lowest 80 atoms held, in a cell of 1.23 nm² by 30 Å, with a dipole correction. Its k-mesh is 2×2 shifted for structures and 3×3 shifted for energies, which are extrapolated from a Gaussian smearing of 0.2 eV. Each energy had a search for lower electronic states. rev-vdW-DF2's also tested for a magnet, and the other methods have spin only where it found one. Free molecules and solids were relaxed in rev-vdW-DF2 too, in cells and meshes of their own, and each method has one cutoff for them and the slab. Atoms count as bonded within 1.22 times the sum of their covalent radii plus 0.1 Å, and hollows of different stacking aren't told apart. Wavenumbers are with the slab held still, so by the reduced mass the stretch of a bond to one of its atoms is too low, by up to about half where that atom is much the lighter.", "search": "The learned potential PET-MAD relaxed 112 starts, which were made by docking it at random sites. It then tried 96 changes to the lowest. Another learned potential relaxed 144 more starts. DFT relaxed 5 of the proposed structures.", "known_errors": ["Against 9 binding energies of H, O and small molecules on Ru, Rh and Ir, derived from measurements, the mean absolute error was 0.33 eV (29% of the mean size) in rev-vdW-DF2, 0.49 (43%) in r²SCAN+rVV10, 0.33 (29%) in optB88-vdW and 0.29 (25%) in RPBE. In rev-vdW-DF2, all of them were too strong. RPBE's error is mostly that of NH₃ and two alkanes, which it binds too weakly or not at all. In rev-vdW-DF2, 7 differences between them of over 0.2 eV (0.61 on average) were 25% off, and 100% had the right sign. So rev-vdW-DF2 missed our pass mark (0.2 eV and 25%, with differences under 50% off and 85% right in sign). Trends between faces are barely tested. No measured case had a halogen, a precursor or a large ligand, or was on Mo or a compound.", "In all 26 whole reactions that were checked against tabulated enthalpies (of metal halides, carbonyls and RuO₄), all four methods put the way from the gaseous precursor to the film too far uphill, by a mean 1.6 to 1.9 eV a molecule (47% to 57% of the mean size). Their spread doesn't show this error, and how it's shared among the steps is unknown.", "A random 75 early fragments were searched again, about three times as hard and from another seed. In rev-vdW-DF2 that found a state over 0.1 eV lower (3% of a mean formation energy) in 6 of them, by at most 0.8 eV. The larger ones among them had had about 50 to 65 starts on PET-MAD, where later ones have 112."], "first_starts_that_became_something_else_on_PET-MAD": {"AlH(N(CH3)3)* + H*": 7}, "formation_energy_eV": {"reaction": "Al(solid) + 3 CH4(g) + NH3(g) → AlH2(N(CH3)3)* + 2 H2(g)", "rev-vdW-DF2": 0.9, "r²SCAN+rVV10": 1.07, "optB88-vdW": 0.68, "RPBE": 2.43, "range": "1.75 eV, 138% of their mean size (0.39 eV without RPBE)", "signs": "agree"}, "in_rev-vdW-DF2": {"bonded": "Al to 3 Al and 2 Cu; H to 1 Al (×2)", "bonds_to_the_slab_Å": {"Al1–Al(s)": [2.58, 2.68, 2.69], "Al1–Cu(s)": [2.66, 2.71], "H15–Al(s)": [1.72], "H16–Al(s)": [1.72]}, "own_bonds_Å": {"Al1–N6": 2.1, "C2–N6": 1.49, "N6–C7": 1.49, "N6–C11": 1.48, "Al1–H15": 1.81, "Al1–H16": 1.83}, "bader_charge_e": "not given, as its basins were doubtful", "work_function_eV": {"clean": 4.09, "with_it": 2.89}, "d_band_centre_of_the_bonded_atoms_when_clean_eV": -3.68, "largest_move_of_a_slab_atom_Å": 0.27, "wavenumbers_cm-1": "39 55 60 126 170 187 242 259 282 297 313 333 413 418 491 632 656 801 977 982 1002 1034 1043 1082 1082 1210 1225 1227 1377 1388 1393 1395 1419 1430 1431 1432 1447 1451 1461 2921 2923 2930 3007 3009 3013 3041 3042 3048", "poses_and_their_eV_above_it_on_the_structures_mesh": [["Al to 3 Al and 2 Cu; H to 1 Al (×2)", 0.0], ["Al to 3 Al and 2 Cu; H to 1 Al (×2)", 0.1]], "structure_Å": "Al1 0.00 0.00 1.45; C2 0.18 2.04 3.63; H3 0.27 2.30 4.70; H4 -0.79 2.39 3.24; H5 0.98 2.51 3.05; N6 0.27 0.56 3.46; C7 -0.83 -0.09 4.23; H8 -0.75 0.18 5.29; H9 -0.76 -1.18 4.11; H10 -1.79 0.25 3.83; C11 1.58 0.10 3.98; H12 1.66 -0.99 3.88; H13 2.39 0.57 3.41; H14 1.67 0.38 5.05; H15 1.61 -0.83 1.56; H16 -1.51 1.03 1.58; Cu(s) 0.02 0.04 -1.26; Al(s) -1.42 1.78 0.03; Al(s) 2.24 -0.37 0.02; Cu(s) 1.12 1.91 -0.03; Al(s) -1.17 -1.97 0.26"}, "run_times": ["a search for a fragment's poses with the learned potential PET-MAD (131 atoms): 1,453 s on 16 vCPUs (Intel Xeon).", "relaxations with a learned potential, and not DFT (131 atoms): 29 s on one shared H100.", "rev-vdW-DF2 relaxation of a slab, 6 runs (115 to 131 atoms): 109 to 972 s each on 16 vCPUs (Intel Xeon).", "rev-vdW-DF2 single point on a slab, with a search for lower electronic states, 3 runs (115 to 131 atoms): 36 to 911 s each on 16 vCPUs (AMD EPYC, Intel Xeon).", "r²SCAN+rVV10 single point on a slab, with a search for lower electronic states, 2 runs (115 to 131 atoms): 228 to 286 s each on 16 vCPUs (AMD EPYC).", "optB88-vdW single point on a slab, with a search for lower electronic states, 2 runs (115 to 131 atoms): 135 to 180 s each on 16 vCPUs (Intel Xeon).", "RPBE single point on a slab, with a search for lower electronic states, 2 runs (115 to 131 atoms): 80 to 85 s each on 16 vCPUs (AMD EPYC).", "rev-vdW-DF2 force constants of an adsorbate by finite differences in the DFT code, 3 runs (131 atoms): 1,007 to 1,988 s each on 16 vCPUs (AMD EPYC, Intel Xeon)."]}